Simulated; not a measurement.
{"formula": "La16Ni8O33", "space_group": "I-4", "property": "surface energy and work function", "of": {"face": "(1 0 3)", "terminations": ["O (out of 4 O), with 4 O at 0.13 Å and O at 0.26 Å beneath it as cut", "3 O (out of 4 O), with 2 O at 0.12 Å beneath it as cut"]}, "method": {"name": "r²SCAN on a slab", "program": "dft", "known_error": "In our r²SCAN tests on four faces of Fe and Ni, work functions were 0.25 to 1.0 eV too low, and Fe's mean surface energy matched measurement; other magnets' are untested."}, "notes": ["The slab was started in the crystal's magnetic order, and no other was tried at the face.", "The surface stress is rough: in our test on one face of a metal, it went from 0.8 to 1.9 N/m with the mesh and the thickness.", "The moments are sizes, for each element's outermost atoms, however deep those lie. Each is within a sphere whose radius is about 0.4 of its atom's shortest bond, so a change in that bond at the face changes the value by that alone.", "The cut shares one plane's atoms unevenly between the two sides, and a face that ends in a whole plane can have very different values.", "The cut breaks 26.3 La–O (2.34 to 3.19 Å) and 6.8 Ni–O (1.91 to 2.26 Å) bonds per nm², for the two new faces together.", "The slab's two sides differ, so its energy and stress are their means, and any pair of numbers is in the order of the terminations.", "The slab's atoms weren't shaken in DFT, so any distortion that orders the orbitals at the face may have been missed. In our tests with a U on six faces whose ions have a choice of orbitals, shaking lowered two surface energies, by 12 and 23%.", "The slab is bare and stoichiometric. A learned potential (PET-OMat) chose its cut and starting positions, from which r²SCAN relaxed it, with its middle held. A reconstruction may have been missed, and no other thickness was tried.", "The remaining notes are on the crystal's structure and ground state.", "Without a U, r²SCAN can turn an insulating oxide or halide with moments into a metal.", "r²SCAN can give a metal moments that are too large, or that the real one lacks, and can choose the wrong order."], "caution": "Some of these results are doubtful; see the notes after them.", "structure": {"cell": {"a": 7.75, "c": 25.203}, "sites": [["La", "8g", 0.0018, 0.2559, 0.4443], ["La", "8g", 0.0073, 0.2447, 0.306], ["La", "8g", 0.0044, 0.2491, 0.8069], ["La", "8g", 0.01, 0.7551, 0.9466], ["Ni", "8g", 0.0005, 0.7471, 0.1258], ["Ni", "8g", 0.0011, 0.2509, 0.6237], ["O", "2a", 0, 0, 0], ["O", "4e", 0, 0, 0.1204], ["O", "4e", 0, 0, 0.3723], ["O", "4f", 0, 0.5, 0.1374], ["O", "4f", 0, 0.5, 0.6267], ["O", "8g", 0.0143, 0.3068, 0.0417], ["O", "8g", 0.025, 0.2476, 0.5384], ["O", "8g", 0.0237, 0.748, 0.7131], ["O", "8g", 0.0223, 0.7661, 0.2134], ["O", "8g", 0.2461, 0.2539, 0.8801], ["O", "8g", 0.2526, 0.2501, 0.1309]], "relaxed_in": "r²SCAN", "starting_structure": "a calculated one from the Materials Project", "slab": {"atoms": 114, "thickness_A": 11.4, "surface_cell": {"a": 7.75, "b": 17.58, "gamma": 77.3}}}, "values": {"mean_surface_energy_J_per_m2": 1.13, "work_function_eV": null, "mean_tensile_surface_stress_averaged_over_directions_N_per_m": 0.3, "outer_atoms_move_out_from_slab_middle_A": [{"O": -0.42}, {"O": {"least": -0.56, "greatest": -0.3}}], "moment_within_spheres_of_topmost_atoms_μB": [{"Ni": {"least": 0.76, "greatest": 1.5}}, {"Ni": {"least": 0.7, "greatest": 1.52}}], "their_moment_within_spheres_in_the_crystal_μB": [{"Ni": 1.39}, {"Ni": 1.4}]}, "ground_state": {"method": "r²SCAN", "program": "dft", "energy_above_hull_meV_per_atom": 10, "magnetic_order": "ferrimagnetic", "kind_of_order_is_decided_in_this_method": false}, "notes_on_the_results": {"notes": ["The crystal has next to no gap, but the slab has one of 0.30 eV, and its Fermi level is taken at the middle of that. So its levels are unreliable, and aren't given as values.", "Relaxing moves O atoms by up to 2.5 Å, so the values are of a face that has rearranged, and may no longer end as it was cut.", "In r²SCAN+U (U = 2.4 eV on Ni) the crystal is a metal. Here it's relaxed and cut without the U, which our slabs keep only for closed shells, or for magnets with a clear gap. The slab's d or f electrons may still have settled in other orbitals than the crystal's, which isn't checked directly.", "Another cut of this face gives 1.2 J/m², as the mean of its two sides.", "The remaining notes are on the crystal's structure and ground state.", "Its opposed Ni moments are equal, as in an antiferromagnet, and it counts as ferrimagnetic only because the cell that was calculated lacks the symmetry that relates their sites in the structure that is given.", "In its magnetic order, a distortion shifts atoms by up to 0.03 Å, which is averaged out in the structure that is given."]}, "run_times": {"this_property": ["The learned potential PET-OMat, first guess at the structure, which DFT may not use (57 atoms): 17 s on 4 vCPUs (AMD EPYC).", "The learned potential PET-OMat, screening and relaxations of candidate slabs, 5 runs: from 14 s (at most 96 atoms) to 8.4 min (at most 200 atoms, 9 faces) on 16 vCPUs, summing to 15 min.", "r²SCAN relaxation in a fixed cell, 4 runs (spin-polarised, cell with vacuum): from 10 min (57 atoms, 25 k-points, 12 steps) to 23 min (114 atoms, 15 k-points, 7 steps) on 16 vCPUs (Intel Xeon), summing to 67 min.", "r²SCAN relaxation in a fixed cell, 2 runs (114 atoms, 15 k-points, spin-polarised, cell with vacuum): 7.1 min (7 steps) and 18 min (9 steps) on 32 vCPUs.", "r²SCAN single point, 6 runs (spin-polarised): from 5.4 min (57 atoms, 336 k-points) to 17 min (114 atoms, 28 k-points, cell with vacuum) on 32 vCPUs, summing to 66 min.", "r²SCAN single point (57 atoms, 252 k-points, spin-polarised): 20 s on one H100 GPU.", "r²SCAN single point, 2 runs (57 atoms, 49 k-points, spin-polarised, cell with vacuum): 8.8 to 9.0 min each on 16 vCPUs (Intel Xeon).", "r²SCAN single point with band energies (57 atoms, 49 k-points, bands at 20 k-points, spin-polarised, cell with vacuum): 9.4 min on 16 vCPUs (Intel Xeon).", "r²SCAN single point with band energies (114 atoms, 28 k-points, bands at 17 k-points, spin-polarised, cell with vacuum): 21 min on 32 vCPUs (Intel Xeon).", "Together these used 89 vCPU-hours and 20 s of an H100.", "These runs were for 6 cuts of its faces together."]}}